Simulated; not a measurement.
{"fragment": "OH", "formula": "HO", "face": "Ir(211)", "about": "Part of a network of reactions for the thermal atomic layer deposition of Ir on itself. The slab was cut from the crystal at rev-vdW-DF2's lattice (a = 3.859 Å), and is 8.5 Å thick, with its lowest 50% of atoms held. It has (111) terraces three atoms wide, between (100) steps. In rev-vdW-DF2's tests of this slab with Cl, CO and an adatom, a finer k-mesh than the energies' moved an energy of adsorption by up to 0.008 eV (0.4%), a wider cell (where the site was the same) by 0.009 eV (0.5%), and more held layers by 0.02 eV (1.2%), where the percentages are of those energies' mean size.", "method": "Plane-wave PAW DFT. rev-vdW-DF2 made the structures and vibrations, from starts that learned potentials proposed, and r²SCAN+rVV10, optB88-vdW and RPBE are single points on those structures. optB88-vdW is close kin to rev-vdW-DF2, so their agreement shows little, and RPBE has no dispersion, so it binds large fragments too weakly. A star marks what is adsorbed. Each fragment is alone in its cell on a clean face, where a film that grows is crowded and rough. Energies are electronic, with no zero-point energy unless they say so. The slab is Ir72, with its lowest 36 atoms held, in a cell of 1.09 nm² by 25 Å, with a dipole correction. Its k-mesh is 2×2 shifted for structures and 3×3 shifted for energies, which are extrapolated from a Gaussian smearing of 0.2 eV. Each energy had a search for lower electronic states. rev-vdW-DF2's also tested for a magnet, and the other methods have spin only where it found one. Free molecules and solids were relaxed in rev-vdW-DF2 too, in cells and meshes of their own, and each method has one cutoff for them and the slab. Atoms count as bonded within 1.22 times the sum of their covalent radii plus 0.1 Å, and hollows of different stacking aren't told apart. Wavenumbers are with the slab held still, so by the reduced mass the stretch of a bond to one of its atoms is too low, by up to about half where that atom is much the lighter.", "search": "The learned potential PET-MAD relaxed 32 starts, which were made by docking it at random sites. It then tried 16 changes to the lowest. Another learned potential relaxed 48 more starts. DFT relaxed 3 of the proposed structures.", "known_errors": ["Against 9 binding energies of H, O and small molecules on Ru, Rh and Ir, derived from measurements, the mean absolute error was 0.33 eV (29% of the mean size) in rev-vdW-DF2, 0.49 (43%) in r²SCAN+rVV10, 0.33 (29%) in optB88-vdW and 0.29 (25%) in RPBE. In rev-vdW-DF2, all of them were too strong. RPBE's error is mostly that of NH₃ and two alkanes, which it binds too weakly or not at all. In rev-vdW-DF2, 7 differences between them of over 0.2 eV (0.61 on average) were 25% off, and 100% had the right sign. So rev-vdW-DF2 missed our pass mark (0.2 eV and 25%, with differences under 50% off and 85% right in sign). Trends between faces are barely tested. No measured case had a halogen, a precursor or a large ligand, or was on Mo or a compound.", "A random 75 early fragments were searched again, about three times as hard and from another seed. In rev-vdW-DF2 that found a state over 0.1 eV lower (3% of a mean formation energy) in 6 of them, by at most 0.8 eV. The larger ones among them had had about 50 to 65 starts on PET-MAD, where later ones have 112."], "formation_energy_eV": {"reaction": "H2O(g) → OH* + 0.5 H2(g)", "rev-vdW-DF2": -0.68, "r²SCAN+rVV10": -0.83, "optB88-vdW": -0.71, "RPBE": -0.3, "range": "0.53 eV, 84% of their mean size (0.15 eV without RPBE)", "signs": "agree"}, "in_rev-vdW-DF2": {"bonded": "O to 2 Ir", "bonds_to_the_slab_Å": {"O1–Ir(s)": [2.11, 2.11]}, "own_bonds_Å": {"O1–H2": 0.98}, "bader_charge_e": -0.41, "bader_charges_e": {"O1": -0.97, "H2": 0.57}, "work_function_eV": {"clean": 5.53, "with_it": 5.41}, "d_band_centre_of_the_bonded_atoms_when_clean_eV": -1.9, "largest_move_of_a_slab_atom_Å": 0.06, "wavenumbers_cm-1": "97 279 430 684 777 3590", "poses_and_their_eV_above_it_on_the_structures_mesh": [["O to 2 Ir", 0.0], ["O to 2 Ir", 0.05], ["O to 1 Ir", 0.41]], "structure_Å": "O1 0.00 0.00 1.58; H2 0.60 0.73 1.82; Ir(s) -1.30 0.61 0.04; Ir(s) 0.86 -1.16 0.04"}, "run_times": ["a search for a fragment's poses with the learned potential PET-MAD (74 atoms): 89 s on 16 vCPUs (AMD EPYC).", "relaxations with a learned potential, and not DFT (74 atoms): 6 s on one shared H100.", "rev-vdW-DF2 relaxation of a slab, 4 runs (72 to 74 atoms): 37 to 866 s each on 16 vCPUs (AMD EPYC, Intel Xeon).", "rev-vdW-DF2 single point on a slab, with a search for lower electronic states, 3 runs (72 to 74 atoms): 23 to 314 s each on 16 vCPUs (AMD EPYC).", "r²SCAN+rVV10 single point on a slab, with a search for lower electronic states, 2 runs (72 to 74 atoms): 120 to 189 s each on 16 vCPUs (AMD EPYC).", "optB88-vdW single point on a slab, with a search for lower electronic states, 2 runs (72 to 74 atoms): 48 to 53 s each on 16 vCPUs (AMD EPYC).", "RPBE single point on a slab, with a search for lower electronic states, 2 runs (72 to 74 atoms): 37 to 52 s each on 16 vCPUs (AMD EPYC).", "rev-vdW-DF2 force constants of an adsorbate by finite differences in the DFT code (74 atoms): 218 s on 16 vCPUs (AMD EPYC)."]}